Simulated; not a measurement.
{"formula": "NaBaP3O9", "space_group": "P2_12_12_1", "property": "relaxed structure and ground state", "method": {"name": "LDA", "program": "dft", "in_general": "The crystal is relaxed with density functional theory in a plane-wave PAW code, using LDA, the local density approximation, with spin. DFT starts from a learned potential's guess (PET-MAD or PET-OMat) where that lies near the starting structure, and from the starting structure too where the guess goes far. A few collinear magnetic orders are tried wherever a moment survives, and the relaxation keeps the starting symmetry unless such an order lowers it. All this is at 0 K, for perfectly ordered crystals, without zero-point energy, spin–orbit coupling, a Hubbard U or long-range dispersion forces.", "caveats": ["Its PAW files were made for PBE, and in tests two programs' LDA formation energies typically differed by 0.01 eV per atom, and by 0.02 in oxides."]}, "structure": {"cell": {"a": 5.65, "b": 10.897, "c": 12.1}, "sites": [["Na", "4a", 0.1028, 0.0258, 0.3646], ["Ba", "4a", 0.0975, 0.3907, 0.4176], ["P", "4a", 0.0932, 0.3006, 0.6845], ["P", "4a", 0.102, 0.6501, 0.6427], ["P", "4a", 0.1164, 0.9141, 0.6279], ["O", "4a", 0.0127, 0.058, 0.9296], ["O", "4a", 0.0224, 1.0038, 0.5463], ["O", "4a", 0.0891, 0.1797, 0.7595], ["O", "4a", 0.085, 0.4053, 0.7769], ["O", "4a", 0.1046, 0.7789, 0.5774], ["O", "4a", 0.1243, 0.8044, 0.8862], ["O", "4a", 0.1515, 0.0614, 0.181], ["O", "4a", 0.1647, 0.3747, 0.1946], ["O", "4a", 0.1774, 0.6918, 0.1245]], "relaxed_in": "LDA", "starting_structure": "a measured one from the Crystallography Open Database", "before_relaxation": {"space_group": "P2_12_12_1", "cell": {"a": 5.785, "b": 11.055, "c": 12.278}, "sites": [["Na", "4a", 0.1016, 0.0236, 0.3643], ["Ba", "4a", 0.0985, 0.392, 0.4193], ["P", "4a", 0.0905, 0.2992, 0.6863], ["P", "4a", 0.1043, 0.6526, 0.6424], ["P", "4a", 0.1152, 0.9134, 0.629], ["O", "4a", 0.0069, 0.0623, 0.9303], ["O", "4a", 0.0216, 0.9992, 0.5478], ["O", "4a", 0.0799, 0.1804, 0.7622], ["O", "4a", 0.085, 0.4043, 0.7769], ["O", "4a", 0.1114, 0.7794, 0.5791], ["O", "4a", 0.1168, 0.8027, 0.8846], ["O", "4a", 0.1548, 0.0595, 0.1807], ["O", "4a", 0.1622, 0.3703, 0.1937], ["O", "4a", 0.18, 0.6929, 0.1306]]}}, "values": {"volume_Å3_per_atom": 13.3, "density_g_per_cm3": 3.54, "formation_energy_eV_per_atom": -2.737, "band_gap_eV": 5.65, "least_direct_gap_eV": 5.65, "magnetic_order": "none"}, "measured": ["Measured at an unlisted temperature: a = 5.785 Å, b = 11.055 Å and c = 12.278 Å (Martin and Mitschler, Acta Crystallographica B 28, 2348, 1972; COD 2107409). The relaxed volume is 5.1% smaller. In the measured cell, the relaxed fractional coordinates put every atom within 0.08 Å of its measured place."], "notes_on_the_results": {"notes": ["Relaxed NaBaP₃O₉: space group P2_12_12_1, 56 atoms in the primitive cell, 13.30 Å³ per atom, 3.54 g/cm³", "Neighbours: Na has 6 O at 2.26 to 2.48 Å [1 more O at 3.11 Å]. Ba has 8 O at 2.62 to 2.95 Å [1 more O at 3.33 Å]. P1, P2 and P3 have 4 O at 1.48 to 1.63 Å. O1, O2, O7 and O8 have 1 P at 1.48 to 1.49 Å, 1 Na at 2.26 to 2.48 Å and 1 Ba at 2.62 to 2.73 Å. O3, O4 and O5 have 2 P at 1.60 to 1.63 Å (124 to 128° apart). O6 and O9 have 1 P at 1.49 to 1.50 Å, 1 Na at 2.41 to 2.42 Å and 2 Ba at 2.67 to 2.95 Å. The shortest Na–Ba distance is 3.89 Å.", "Formation energy: −2.737 eV per atom, from bcc Na (space group Im-3m), bcc Ba (space group Im-3m), black P (space group Cmce; measured enthalpies usually start from red P or else from white P, which lies higher) and O₂ molecules.", "Magnetism: no moments survive from a start with parallel spins.", "Band gap (LDA): 5.65 eV, direct, at Γ."]}, "run_times": {"this_calculation": ["The learned potential PET-MAD, first guess at the structure, which DFT may not use (56 atoms): 19 s on 4 vCPUs (AMD EPYC).", "LDA single point, 2 runs (56 atoms): 43 s (16 k-points, spin-polarised) and 61 s (60 k-points) on 16 vCPUs (Intel Xeon).", "LDA relaxation (56 atoms, 16 k-points, 8 steps): 27 s on 16 vCPUs (Intel Xeon).", "LDA single point with band energies (56 atoms, 16 k-points, bands at 36 k-points): 32 s on 16 vCPUs (AMD EPYC).", "LDA single point with band energies (56 atoms, 16 k-points, bands at 4 k-points): 42 s on 4 vCPUs (Intel Xeon).", "Together these used 48 vCPU-minutes."]}}